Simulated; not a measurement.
{"formula": "HfCo2Si2", "space_group": "I4/mmm", "property": "surface energy and work function", "of": {"face": "(1 0 3)", "termination": "Co, with Si at 0.28 Å beneath it as cut"}, "method": {"name": "r²SCAN on a slab", "program": "dft", "known_error": "In our r²SCAN tests, work functions were 0.2 eV too low on average and up to 0.7 (37 faces of 16 crystals), and five elements' mean surface energies within 21% of measurement; compounds' are untested."}, "notes": ["The slab has no spin, so any moment that Co would take up at the face is left out.", "The surface stress is rough: in our test on one face of a metal, it went from 0.8 to 1.9 N/m with the mesh and the thickness.", "The cut breaks 22.2 Hf–Co (3.02 Å), 14.8 Hf–Si (2.86 Å), 7.4 Co–Co (2.62 Å), 7.4 Co–Si (2.22 Å), 3.7 Hf–Hf (3.70 Å) and 3.7 Si–Si (2.33 Å) bonds per nm², for the two new faces together.", "The slab is bare and stoichiometric. A learned potential (PET-OMat) chose its cut and starting positions, from which r²SCAN relaxed it. A reconstruction may have been missed, and no other thickness was tried.", "The values leave out spin–orbit coupling."], "structure": {"cell": {"a": 3.7, "c": 9.545}, "sites": [["Hf", "2a", 0, 0, 0], ["Co", "4d", 0, 0.5, 0.25], ["Si", "4e", 0, 0, 0.3782]], "relaxed_in": "r²SCAN", "starting_structure": "a calculated one from the Materials Project", "slab": {"atoms": 30, "thickness_A": 14.5, "surface_cell": {"a": 3.7, "b": 7.55, "gamma": 104.2}}}, "values": {"surface_energy_J_per_m2": 2.15, "work_function_eV": 4.55, "tensile_surface_stress_averaged_over_directions_N_per_m": 0.6, "outer_atoms_move_out_from_slab_middle_A": {"Co": -0.24}}, "ground_state": {"method": "r²SCAN", "program": "dft", "energy_above_hull_meV_per_atom": 0, "magnetic_order": "none"}, "run_times": {"this_property": ["The learned potential PET-OMat, first guess at the structure, which DFT may not use (5 atoms): 9 s on 4 vCPUs (AMD EPYC).", "The learned potential PET-OMat, screening and relaxations of candidate slabs, 3 runs (at most 112 atoms): from 35 s (1 face) to 97 s (13 faces) on 16 vCPUs, summing to 2.9 min.", "r²SCAN relaxation in a fixed cell, 5 runs (cell with vacuum): from 14 s (15 atoms, 100 k-points, 4 steps) to 99 s (50 atoms, 40 k-points, 5 steps) on 16 vCPUs, summing to 4.3 min.", "r²SCAN single point, 4 runs: from 27 s (5 atoms, 3,150 k-points) to 71 s (5 atoms, 3,240 k-points) on 4 vCPUs (AMD EPYC), summing to 3.0 min.", "r²SCAN single point, 6 runs: from 23 s (10 atoms, 1,710 k-points) to 99 s (50 atoms, 90 k-points, cell with vacuum) on 16 vCPUs (AMD EPYC), summing to 5.2 min.", "Together these used 3.5 vCPU-hours.", "These runs were for 5 cuts of its faces together."]}}